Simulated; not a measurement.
{"formula": "K2CrCl4", "space_group": "I4/mmm", "property": "magnetic ground state among collinear orders", "method": {"name": "r²SCAN+U+rVV10 (U = 1 eV on Cr)", "program": "dft", "known_error": "On oxides and halides with a U in our tests, it told rightly whether a magnet has a net moment or is an antiferromagnet in 158 of 184, missed measured ordered moments by 0.3 μB on average, and gave an order to 10 of 11 that really have none. Its competing phases and elements may have used any of our builds. Put on one zero, their energies agreed within 0.13 meV per atom in nine of ten, but about one magnetic run in fifty ended in another state."}, "notes": ["The moments are spins alone, and a site's is that within a sphere whose radius is about 0.4 of its atom's shortest bond.", "The polarisation is averaged over about 0.1 eV."], "caution": "Some of these results are doubtful; see the notes after them.", "structure": {"cell": {"a": 4.962, "c": 15.163}, "sites": [["K", "4e", 0, 0, 0.3621], ["Cr", "2a", 0, 0, 0], ["Cl", "4c", 0, 0.5, 0], ["Cl", "4e", 0, 0, 0.1604]], "relaxed_in": "r²SCAN+U+rVV10 (U = 1 eV on Cr)", "starting_structure": "a calculated one from the Alexandria database"}, "values": {"magnetic_order": "ferromagnetic", "kind_of_order_is_decided_in_this_method": false, "net_moment_μB_per_formula_unit": 4.0, "magnetisation_T": 0.25, "site_moments_μB": {"Cr": 3.5}, "spin_polarisation_at_fermi_level_percent": 100, "whole_band_gap_of_the_insulating_spin_eV": 5.6, "list_of_orders": [{"order": "parallel spins", "energy_meV_per_magnetic_atom": 0}, {"order": "spins opposed in none of the Cr–Cr pairs at 4.95 Å and all at 8.37 Å", "energy_meV_per_magnetic_atom": 0.1}, {"order": "spins opposed in 1/4 of the Cr–Cr pairs at 4.95 Å and 3/4 at 8.37 Å", "energy_meV_per_magnetic_atom": 41}, {"order": "spins opposed in half of the Cr–Cr pairs at 4.95 Å and half at 8.37 Å", "energy_meV_per_magnetic_atom": 61}, {"order": "spins opposed in all of the Cr–Cr pairs at 4.95 Å and half at 8.37 Å", "energy_meV_per_magnetic_atom": 81}]}, "ground_state": {"method": "r²SCAN+U+rVV10", "program": "dft", "energy_above_hull_meV_per_atom": 21}, "notes_on_the_results": {"notes": ["By their coarse meshes of k-points, the list's energies can be several meV off.", "Another structure of this formula, one built by analogy with a form of Rb₂CrCl₄, in space group Cmce, lies 10 meV per atom below the crystal.", "The magnetic order is undecided, since the lowest states are too close to rank with confidence. One of them has opposed spins and no net moment, and the values are for another. The pairs that Cl bridges at over 140° are Cr–Cl–Cr at 4.96 Å (180°).", "This is the lowest state found from five collinear starts. The list's distances and energies, per Cr, are from rougher runs with fewer k-points, on the structure relaxed from parallel spins. With the two compared states relaxed and with the full k-points, the best other state lies within 0.1 meV per Cr of it.", "The Cr ions lie on a symmetry axis and, by a rough count from the net moment, may have their d level partly filled, and no run started from a Jahn–Teller distortion that alternates from ion to ion. So r²SCAN+U+rVV10 could have missed a gap that needs such a distortion, or an order of the orbitals or charges.", "The electrons with a U may settle in several states, and this is the lowest that a search found in this cell.", "It is a half-metal, with its gap in the minority spin.", "The crystal comes out as a metal with its U, which suits insulators: a U favours moments, and an order of charges or orbitals that would open a gap can be missed."]}}